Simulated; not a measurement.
{"formula": "Sn2Ge4Te7", "space_group": "R-3m", "property": "optical response and colour of a metal", "method": {"name": "r²SCAN+rVV10", "program": "dft", "known_error": "In our tests on 21 metals, its reflectance near 633 nm missed the measured one by 4 percentage points in the median, but by 19 to 28 in copper, TiN and AuAl₂, and in an earlier test by 38 in VN."}, "notes": ["The spectrum is that of independent particles, without local fields or spin–orbit coupling. The free electrons' damping isn't calculated, but taken as 0.1 eV. The transitions between bands are smeared by 0.1 eV, and their lifetimes, which would smooth peaks and dips, are left out.", "A reflectance is a flat surface's at normal incidence, and the colour is that of its mirror reflection in daylight. They and ε are means over polarisations. The film is free-standing and has that mean ε, and the sunlight is AM1.5G. The sphere is far smaller than the wavelength, and a value for a range is a mean over photon energy. The dip is the lowest clear local minimum from 390 to 750 nm, and its place is only rough.", "Local fields would change ε most for light polarised perpendicular to its layers.", "The lowest plasmon is taken as the first energy at which ε₁ rises through zero with an ε₂ under 2, or under 5 if that zero is sharp. The strongest peak of energy loss can lie far higher. Over 8 eV ε₁ often grazes zero, so the plasmon can be many eV wide, and another zero could have counted. Its energy hasn't been tested against measurement."], "values": {"unscreened_plasma_energy_of_free_electrons_eV": 2.3, "least_unscreened_plasma_energy_over_polarisations_eV": 1.49, "polarisation_of_plasmon_and_onset": "across c", "lowest_plasmon_eV": 16.03, "interband_onset_eV": null, "reflectance_percent": {"450 nm": 62, "550 nm": 67, "633 nm": 64, "650 nm": 63}, "permittivity_at_633_nm": {"ε1": 19, "ε2": 50}, "dip_in_reflectance": {"wavelength_nm": 440, "reflectance_percent": 62}, "interband_ε2": {"0.5 eV": 65, "0.75 eV": 22, "1 eV": 6.7, "1.25 eV": 5.3, "1.5 eV": 14, "2 eV": 50, "3 eV": 24, "5 eV": 4.7}, "colour_CIELAB": {"L*": 85, "a*": -2, "b*": 2, "C*": 3}, "sunlight_absorbed_by_an_opaque_piece_percent": 43, "daylight_through_a_10_nm_film_percent": 9, "width_of_hyperbolic_range_eV": 0.0, "absorption_of_a_small_sphere_in_water_um2_per_um3": {"400 to 700 nm": 8.2, "700 to 1350 nm": 2.6}, "mean_interband_ε2_from_800_to_2500_nm": 17}, "structure": {"cell": {"a": 4.166, "c": 74.665}, "sites": [["Sn", "6c", 0, 0, 0.3068], ["Ge", "6c", 0, 0, 0.0781], ["Ge", "6c", 0, 0, 0.4608], ["Te", "3a", 0, 0, 0], ["Te", "6c", 0, 0, 0.1466], ["Te", "6c", 0, 0, 0.2354], ["Te", "6c", 0, 0, 0.3836]], "relaxed_in": "r²SCAN+rVV10", "starting_structure": "a calculated one, made by putting other elements into a structure from the Materials Project or the Crystallography Open Database and relaxing it with the learned potential PET-OMat"}, "ground_state": {"method": "r²SCAN+rVV10", "program": "dft", "energy_above_hull_meV_per_atom": 27, "magnetic_order": "none"}, "notes_on_the_results": {"notes": ["The free electrons' plasma energy is 2.30 eV (2.6 across c and 1.5 along c). The plasmon is given for light polarised across c, where the crystal conducts best. That polarisation's ε₁ first rises through zero at 0.98 eV, but with an ε₂ of 7.9 that is too damped to count as a plasmon. The lowest zero that is sharp, or has little loss, is the plasmon at 16.03 eV.", "Up to 8 eV, the mean ε₂ of the transitions between bands has a local peak of 50 at 2.0 eV. For light polarised across c, the ε₂ of the transitions between bands is already over 1 at 0.3 eV, the lowest energy that is looked at, so no onset is given. A clear window, in which it stays under 1 just above the plasmon, is looked for only where the plasmon lies under 5 eV.", "Between 0.5 and 5 eV, a small sphere of it in water absorbs with its most prominent peak at 0.96 eV, where its cross-section for each volume is 8.8 μm² per μm³ and ε is −1.2 + 8.4i for the polarisation that absorbs most. By 5 eV that cross-section has risen further, to 112. The sphere's plasmon needs ε₁ near −3.5 and a small ε₂.", "From 0.79 eV to 0.97 eV, ε₁ is negative for one polarisation and positive for another, and that is the widest of several such stretches. But to count as hyperbolic it has to be larger in size than ε₂ in both, and no such range is 0.05 eV wide. Within that stretch it comes nearest at 0.90 eV, where ε is −6.4 + 11i across c and 6.2 + 11i along c."]}, "run_times": {"this_property": ["r²SCAN+rVV10 single point with independent-particle optics (13 atoms, 256 k-points, 201 bands, k·p interpolation between the k-points): 39 s on 16 vCPUs (AMD EPYC)."]}}